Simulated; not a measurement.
{"formula": "Ca2Ni15Zn2", "space_group": "R-3m", "property": "magnetic moments under pressure", "method": {"name": "r²SCAN, from cells of slightly less and more volume with the shape and atoms relaxed, at 0 K", "program": "dft", "known_error": "In our tests of r²SCAN on three strongly magnetic metals, the net moment's fall with pressure was within 12% of the measured one in two of them, but three times too small in YFe₂, and in 29 crystals whose d ln m/d ln V was 1 or more, another meta-GGA found no magnetic order in half, and typically differed by a factor of two in the rest."}, "notes": ["The remaining notes are on the crystal's structure and ground state.", "r²SCAN can give a metal moments that are too large, or that the real one lacks, and can choose the wrong order."], "values": {"log_moment_slope_with_log_volume": 1.3, "hydrostatic_bulk_modulus_GPa": 148}, "structure": {"cell": {"a": 8.297, "c": 12.019}, "sites": [["Ca", "6c", 0, 0, 0.3479], ["Ni", "9d", 0.5, 0, 0.5], ["Ni", "18f", 0.2934, 0, 0], ["Ni", "18h", 0.1649, 0.8351, 0.1789], ["Zn", "6c", 0, 0, 0.1014]], "relaxed_in": "r²SCAN", "starting_structure": "a calculated one from the Alexandria database"}, "ground_state": {"method": "r²SCAN", "program": "dft", "energy_above_hull_meV_per_atom": 18, "magnetic_order": "ferromagnetic"}, "notes_on_the_results": {"notes": ["With 2% less and more volume (steps of 0.02 in ln V), and the shape and atoms relaxed, in the same magnetic order, the pressure changes by +3.11 and −2.80 GPa, which is a bulk modulus of 148 GPa. Each 1% of volume changes a by 0.35% and c by 0.30%.", "The integral of the spin density's size, which is 0.52 μB per atom, changes by −2.51% when squeezed and by +2.67% when stretched, so d ln m/d ln V is 1.30. The net moment changes by −0.138 and +0.153 μB per formula unit."]}, "run_times": {"this_property": ["r²SCAN relaxation in a fixed cell, 5 runs (19 atoms, 400 k-points, spin-polarised): from 39 s (1 step) to 2.0 min (3 steps) on 16 vCPUs (Intel Xeon), summing to 6.7 min."]}}